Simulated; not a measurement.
{"formula": "AgZnInTe3", "space_group": "Cm", "property": "point defect", "of": {"defect": "Ag vacancy"}, "method": {"name": "DD-RSH-CAM supercell at one k-point, with the atoms held where r²SCAN+rVV10 left them after a search in PBEsol, and corrected for its size", "program": "VASP 6.6.1, with our DFT code for the band gap and the permittivities, and pydefect 0.10.1 for the correction", "known_error": "This sort of defect wasn't checked systematically, but donors' levels deeper than 0.1 eV were 0.4 eV from measured ones on average, and anion vacancies' 0.2 eV."}, "notes": ["Charges from +1 to −1 were calculated, in a supercell of 48 atoms whose images lie 10.9 Å apart. There, at one mean-value k-point, away from Γ, VASP relaxed seven defect structures with PBEsol, and then, with r²SCAN+rVV10, the best at each charge that the defect held. A relaxation stops, often at its first step in the second functional, once it is predicted to gain under 4 meV more in the first or 8 meV in the second, and that gain is counted. One that runs out of steps may have up to 50 meV left. The size correction (after Kumagai and Oba) uses a static permittivity of 11.3 to 12.0 by axis.", "A shallow level's depth isn't the hybrid's own, since the model takes its mass and permittivity from the study in r²SCAN.", "The remaining notes are on the crystal's structure and ground state.", "r²SCAN+rVV10 puts Cu's and Ag's filled d levels too high, so such a compound's gap is typically 0.6 to 1.1 eV too narrow, and can close.", "With spin–orbit coupling a gap in r²SCAN+rVV10 is usually too narrow, so it needn't be nearer the real one than the gap without."], "structure": {"cell": {"a": 14.823, "b": 4.45, "c": 6.367, "beta": 115.52}, "sites": [["Ag", "2a", 0, 0, 0], ["Zn", "2a", 0.3389, 0, 0.3382], ["In", "2a", 0.6688, 0, 0.6552], ["Te", "2a", 0.1746, 0, 0.9364], ["Te", "2a", 0.4945, 0, 0.2489], ["Te", "2a", 0.8377, 0, 0.5656]], "relaxed_in": "r²SCAN+rVV10", "starting_structure": "a calculated one, made by putting other elements into a structure from the Materials Project or the Crystallography Open Database and relaxing it with the learned potential PET-OMat"}, "values": {"host_band_gap_eV": 1.32, "stable_charges": [0, -1], "transition_levels": [{"charges": "0/-1", "above_valence_band_eV": 0.03, "below_conduction_band_eV": 1.29, "kind": "shallow acceptor"}]}, "ground_state": {"method": "r²SCAN+rVV10", "program": "our DFT code", "energy_above_hull_meV_per_atom": 14, "magnetic_order": "none"}, "notes_on_the_results": {"notes": ["VASP then ran DD-RSH-CAM on three of the defect's structures and on the perfect cell, with the atoms held. Those are the states that were stable in r²SCAN or might become so, and the hybrid hasn't tested any other charge. The valence-band top is the perfect cell's highest level, moved by r²SCAN's step from its k-point to the true top, and the gap of 1.3 eV is DD-RSH-CAM's by our DFT code. These values leave out spin–orbit coupling, which narrows the ground state's gap by 0.12 eV. DD-RSH-CAM's share of exact exchange falls from 100% at short range to 11% at long range, which is the inverse of the crystal's electronic permittivity, and is half way between at 0.4 Å.", "As the Fermi level rises through the gap, the defect's charge goes from 0 to −1. (0/−1) is shallow: no deeper state of its hole was found, and a hydrogen-like model with a calculated band mass of 0.29 free-electron masses binds it by roughly 0.029 eV. No positive state was found to be stable in the gap (though the crossing (+1/−1) lies only 0.10 eV inside the valence band).", "Counting from the valence-band top, the study from r²SCAN+rVV10's energies, in HSE06's gap of 1.0 eV, has (0/−1) shallow, about 0.029 eV from the valence-band top by a hydrogen-like model.", "At a charge of −1, its 4 nearest Te (at first 2.75 to 2.79 Å away) move about 0.2 Å inwards."]}, "run_times": {"this_property": ["Our DFT code, r²SCAN DFPT permittivity and Born charges with their ground state (6 atoms, 192 k-points, further k-points of its own for the field's response): 6 s on one H100 GPU.", "Our DFT code, RPA@r²SCAN dielectric matrix at one q-point with its ground state (6 atoms, 4 k-points, 790 empty bands, 150 eV screening cutoff): 16 s on 16 vCPUs (AMD EPYC).", "Our DFT code, DD-RSH-CAM single point (6 atoms, 72 k-points): 1.7 min on 16 vCPUs (AMD EPYC).", "Our DFT code, DD-RSH-CAM's screened stand-in single point with band energies (6 atoms, 72 k-points, bands at 1 k-point): 94 s on 16 vCPUs (AMD EPYC).", "Our DFT code, r²SCAN single point, 2 runs (6 atoms): 9 s (48 k-points) and 20 s (192 k-points) on 4 vCPUs (AMD EPYC).", "Our DFT code, r²SCAN single point with band energies (6 atoms, 135 k-points, bands at 164 k-points): 15 s on 16 vCPUs (AMD EPYC).", "Our DFT code, r²SCAN single point with band energies, 2 runs (6 atoms, 135 k-points): 21 s (bands at 16 k-points) and 30 s (bands at 4 k-points) on 4 vCPUs (AMD EPYC).", "Our DFT code, HSE06 single point with band energies (6 atoms, 72 k-points, bands at 1 k-point): 72 s on 16 vCPUs (AMD EPYC).", "Our DFT code, HSE06 single point (6 atoms, 72 k-points): 63 s on 16 vCPUs (AMD EPYC).", "Our DFT code, r²SCAN DFPT Γ-point phonons, permittivity and Born charges with their ground state (6 atoms, 192 k-points, further k-points of its own for the field's response): 1.7 min on 16 vCPUs (AMD EPYC).", "pydefect, finite-size charge corrections, 15 runs: 2 to 3 s each on 4 vCPUs (AMD EPYC), summing to 38 s.", "Its runs, timed or not, include those on the perfect crystal, and the semilocal search for the defect's structures."]}}